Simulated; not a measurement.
{"film": "amorphous SiO₂ with one OH group to six Si", "guest": "In", "charge": "+1", "method": "Plane-wave PAW DFT in our DFT code, at Γ, in fixed periodic cells with one added atom of the guest. Many starts were proposed by a learned potential, and r²SCAN found every structure here, with a cutoff of 330 eV, coarse grids and a held total spin. Energies are single points at those structures, with a free spin and the program's search for lower electronic states, in r²SCAN, r²SCAN+rVV10 and PBEsol at 570 eV, and in HSE06 and DD-PBE0 at 510 eV. (The cutoffs are smooth, and the program's warnings quote their upper ends, 10% higher.) Another method may prefer another site, spin or path than r²SCAN's. DD-PBE0 is PBE0 with 1/ε∞ of exact exchange, here 0.47. A full shell with a wide gap was tested for a magnetic state only in r²SCAN. There is no spin–orbit coupling, and no thermal or zero-point term. A cell's highest filled and lowest empty Kohn–Sham levels are given where they lie at the guest, shifted for its images, which can put them outside the gap.", "cells": "The film is modelled by 5 periodic cells, with no surface, which were chosen from 12 for a low energy and a wide gap. Each was built from chosen groups, with no dangling bond, by Wooten, Winer and Weaire's bond switching on our own rough springs, at a chosen 2.15 g/cm³, so its chemistry is assumed, and a deposited film has more defects. The learned potential PET-MAD-S 1.6 then relaxed each, with or without a brief anneal, and kept whichever of 60 or more local disturbances lowered it, and r²SCAN+rVV10 relaxed it to zero stress. This record uses 3 of them.", "check_against_measurements": "This film and charge haven't been checked. In the method's main check, which it missed, singly charged ions' barriers in SiO₂ and As₂Se₃ were about a quarter too low. Six looser comparisons were from 56% too low to 31% too high, and four disputed or doubtful measurements were missed by factors of 2 to 9.", "known_errors": "Cells' barriers scatter by a median 21% of their mean. A missed chain leaves a barrier too high, and a missed site too low. Searched twice as hard from another seed, 11 barriers under 2.8 eV moved by a mean of 7% (37% at worst). Higher ones are usually too high: 11 moved by a mean of 12% (39% at worst), mostly downwards. The RPA, at r²SCAN's structures, differed from 113 full shells' barriers by a mean of 4%, and VASP's r²SCAN from 14 barriers by 1%. In cells four times as large, 9 barriers at charge +1 moved by a mean of 1.4%, and 3 other saddles weren't found again. Real films have rarer and deeper traps, and other defects, than a few small cells do.", "film_alone": {"atoms_in_a_cell": {"Si": 36, "O": 75, "H": 6}, "density_g_per_cm3": 2.2, "r²SCAN_permittivity_at_Γ_as_a_median_of_three_cells": {"static": 3.94, "optical": 2.13}, "gap_at_Γ_eV": {"r²SCAN": 6.36, "r²SCAN+rVV10": 6.23, "PBEsol": 5.64, "HSE06": 7.5, "DD-PBE0": 10.59}}, "definitions": "A cell's barrier is the highest top on the lowest chain of hops found that takes the guest from its lowest site to a site at least 10 Å away, and counts from the lowest site. The search, in r²SCAN, pulled the guest from the low sites in many directions, ran elastic bands between some of them, converged the saddles that mattered, and relaxed to both sides of each. The other methods were run only at the first site and r²SCAN's one or two highest tops, so they can miss their own highest. It's that atom's own barrier, with no field and no other defect. The charge is the whole cell's, and the barrier has no correction for its images. The film's strain energy is that of its atoms as they stand, with the guest taken away, over the untouched film. Its lasting change compares the last site with the first, each emptied and relaxed. Two of the film's atoms count as bonded up to 0.33 Å over their covalent radii's sum, unless both are Si, Ge, B or P and they share two or more N, O or C neighbours. A bond is listed as broken or made only if their distance also changes by over 0.5 Å, and a metal's contacts with metals, Si or Ge aren't listed.", "this_charge's_mean_energy_over_the_stablest_at_mid-gap_eV": {"r²SCAN": 0.0, "HSE06": 0.0}, "mean_barrier_eV": {"r²SCAN": 1.0, "r²SCAN+rVV10": 0.99, "PBEsol": 0.91, "HSE06": 1.05, "DD-PBE0": 1.08}, "methods_spread_percent_of_r²SCAN's": 17, "methods_agree_on_the_cells'_order": false, "rates": {"about": "log₁₀ of the rate a second of such a move, from each method's mean barrier, with an assumed prefactor of 10¹³ a second, no field, and the film and the charge unchanged. An error of 0.2 eV is 1.5 powers of ten at 400 °C.", "100 °C": {"r²SCAN": -0.5, "r²SCAN+rVV10": -0.4, "PBEsol": 0.7, "HSE06": -1.2, "DD-PBE0": -1.6, "r²SCAN's_slowest_and_fastest_cells": [-10.5, 5.0]}, "400 °C": {"r²SCAN": 5.5, "r²SCAN+rVV10": 5.6, "PBEsol": 6.2, "HSE06": 5.1, "DD-PBE0": 4.9, "r²SCAN's_slowest_and_fastest_cells": [0.0, 8.5]}}, "by_cell": {"cell 1": {"search": "195 pulls and 7 bands met 35 sites and 6 converged saddles, in 4,522 force calls, of which the last 3,662 gained little or nothing.", "barrier_eV": {"r²SCAN": 0.68, "r²SCAN+rVV10": 0.69, "PBEsol": 0.61, "HSE06": 0.63, "DD-PBE0": 0.69}, "r²SCAN": {"lowest_site": {"film's_bonds_changed": "none", "neighbours_Å": "O 2.57, O 2.61", "guest's_Bader_charge_e": 0.9, "cell's_moment_μB": 0, "highest_filled_level": {"over_the_film's_valence_edge_eV": 0.33, "share_on_the_guest": 0.62}, "film's_strain_energy_eV": 0.45, "atoms_within_3.6_Å_of_the_guest_xyz": "O 1.95 0.33 1.64; O -0.31 -1.59 2.04; O 1.46 -2.16 -0.82; H 0.06 -1.05 2.76; H 1.66 1.04 2.24; O -1.95 0.79 2.24; O -1.07 -2.82 -1.03; O 1.02 3.03 -0.63; O -0.92 2.28 -2.27; O -3.47 0.55 0.10; H -1.93 1.75 2.39; Si 0.41 -3.43 -0.81"}, "highest_top": {"distance_from_the_lowest_site_Å": 6.7, "film's_bonds_changed_since_then": "none", "neighbours_Å": "O 2.67", "guest's_Bader_charge_e": 0.91, "cell's_moment_μB": 0, "highest_filled_level": {"over_the_film's_valence_edge_eV": -0.27, "share_on_the_guest": 0.56}, "lowest_empty_level": {"over_the_film's_valence_edge_eV": 4.49, "share_on_the_guest": 0.64}, "film's_strain_energy_eV": 0.32, "atoms_within_3.6_Å_of_the_guest_xyz": "O -0.94 -2.47 -0.33; O 2.19 1.52 0.37; O -2.45 1.09 0.38; O -1.30 2.39 -1.54; O 1.82 1.78 -2.24; Si 2.05 2.61 -0.85; O 2.50 -0.32 2.38; Si -2.75 1.87 -1.03; O -3.26 -1.37 0.30; Si -2.33 -2.67 0.51; Si -0.29 -3.16 -1.67"}, "hops": [{"top_eV": 0.43, "top_is": "the highest point of a pull or a band, as no saddle converged", "neighbours_at_the_top_Å": "O 2.59, O 2.67", "next_site_eV": 0.34, "neighbours_there_Å": "none (the nearest is O at 2.74)", "guest_moves_Å": 2.4, "film's_largest_move_Å": 0.9}, {"top_eV": 0.68, "neighbours_at_the_top_Å": "O 2.67", "next_site_eV": 0.57, "neighbours_there_Å": "O 2.57", "guest_moves_Å": 6.4, "film's_largest_move_Å": 0.2, "lesser_sites_passed": 2}, {"top_eV": 0.67, "neighbours_at_the_top_Å": "O 2.46", "next_site_eV": 0.13, "neighbours_there_Å": "none (the nearest is O at 2.69)", "guest_moves_Å": 4.0, "film's_largest_move_Å": 0.7}], "film's_bonds_changed_at_the_end": "none", "lasting_change_in_the_film_eV": 0.0}}, "cell 2": {"search": "242 pulls and 10 bands met 63 sites and 32 converged saddles, in 7,960 force calls, of which the last 3,837 gained little or nothing.", "barrier_eV": {"r²SCAN": 0.6, "r²SCAN+rVV10": 0.55, "PBEsol": 0.58, "HSE06": 0.7, "DD-PBE0": 0.7}, "r²SCAN": {"lowest_site": {"film's_bonds_changed": "none", "neighbours_Å": "O 2.56", "guest's_Bader_charge_e": 0.93, "cell's_moment_μB": 0, "highest_filled_level": {"over_the_film's_valence_edge_eV": 0.13, "share_on_the_guest": 0.61}, "lowest_empty_level": {"over_the_film's_valence_edge_eV": 5.52, "share_on_the_guest": 0.51}, "film's_strain_energy_eV": 0.4, "atoms_within_3.6_Å_of_the_guest_xyz": "O 0.42 -0.79 -2.40; H -0.43 -0.48 -2.78; O -0.58 -1.51 2.39; O -2.22 1.56 -1.10; O -1.86 2.07 1.34; O 2.61 1.60 0.82; O -0.19 -3.21 0.36; O -2.54 -1.76 -1.16"}, "highest_top": {"distance_from_the_lowest_site_Å": 10.9, "film's_bonds_changed_since_then": "none", "neighbours_Å": "O 2.41", "guest's_Bader_charge_e": 0.92, "cell's_moment_μB": 0, "highest_filled_level": {"over_the_film's_valence_edge_eV": 0.38, "share_on_the_guest": 0.62}, "lowest_empty_level": {"over_the_film's_valence_edge_eV": 5.02, "share_on_the_guest": 0.61}, "film's_strain_energy_eV": 0.65, "atoms_within_3.6_Å_of_the_guest_xyz": "O 1.95 0.04 -1.41; O -2.21 0.41 1.50; O -0.29 -0.83 2.65; O -0.13 -0.09 -2.92; H 2.90 0.22 -1.30; Si 1.46 0.24 -2.97; O -3.07 1.11 -0.81; O -0.51 3.26 0.76; Si -1.75 -0.19 2.93; O 1.50 2.99 -0.93; Si -3.52 0.35 0.54"}, "hops": [{"top_eV": 0.45, "neighbours_at_the_top_Å": "O 2.50, O 2.59", "next_site_eV": 0.28, "neighbours_there_Å": "O 2.66", "guest_moves_Å": 3.7, "film's_largest_move_Å": 0.4, "lesser_sites_passed": 2}, {"top_eV": 0.37, "neighbours_at_the_top_Å": "O 2.52", "next_site_eV": 0.22, "neighbours_there_Å": "none (the nearest is O at 2.74)", "guest_moves_Å": 0.2, "film's_largest_move_Å": 1.9, "lesser_sites_passed": 1}, {"top_eV": 0.34, "neighbours_at_the_top_Å": "O 2.51", "next_site_eV": 0.24, "neighbours_there_Å": "O 2.63", "guest_moves_Å": 0.2, "film's_largest_move_Å": 1.9}, {"top_eV": 0.58, "neighbours_at_the_top_Å": "O 2.42", "next_site_eV": 0.03, "neighbours_there_Å": "none (the nearest is O at 2.69)", "guest_moves_Å": 6.7, "film's_largest_move_Å": 1.6, "lesser_sites_passed": 3}, {"top_eV": 0.13, "top_is": "the highest point of a pull or a band, as no saddle converged", "neighbours_at_the_top_Å": "O 2.61", "next_site_eV": 0.04, "neighbours_there_Å": "O 2.51", "guest_moves_Å": 1.2, "film's_largest_move_Å": 1.3, "lesser_sites_passed": 1}, {"top_eV": 0.6, "neighbours_at_the_top_Å": "O 2.41", "next_site_eV": 0.44, "neighbours_there_Å": "O 2.44", "guest_moves_Å": 3.3, "film's_largest_move_Å": 1.6, "lesser_sites_passed": 1}], "film's_bonds_changed_at_the_end": "none", "lasting_change_in_the_film_eV": -0.02}}, "cell 3": {"search": "153 pulls and 5 bands met 49 sites and 18 converged saddles, in 5,963 force calls, of which the last 4,069 gained little or nothing.", "barrier_eV": {"r²SCAN": 1.74, "r²SCAN+rVV10": 1.72, "PBEsol": 1.55, "HSE06": 1.82, "DD-PBE0": 1.84}, "r²SCAN": {"lowest_site": {"film's_bonds_changed": "none", "neighbours_Å": "O 2.57, O 2.63", "guest's_Bader_charge_e": 0.91, "cell's_moment_μB": 0, "highest_filled_level": {"over_the_film's_valence_edge_eV": 0.1, "share_on_the_guest": 0.62}, "lowest_empty_level": {"over_the_film's_valence_edge_eV": 5.1, "share_on_the_guest": 0.57}, "film's_strain_energy_eV": 0.33, "atoms_within_3.6_Å_of_the_guest_xyz": "O -1.33 -2.20 0.03; O 1.89 -0.75 1.66; H -0.83 -2.83 -0.51; O -1.12 -1.33 2.45; O 0.12 3.07 -0.40; O 2.90 1.22 0.40; H 1.97 -1.60 2.14; O -3.09 1.08 -0.65; O -1.82 2.58 1.18; Si -1.68 -2.59 1.58; O 2.54 -1.97 -1.47; Si 3.34 -0.07 1.31"}, "highest_top": {"distance_from_the_lowest_site_Å": 8.6, "film's_bonds_changed_since_then": "none", "neighbours_Å": "O 2.38, O 2.48", "guest's_Bader_charge_e": 0.9, "cell's_moment_μB": 0, "highest_filled_level": {"over_the_film's_valence_edge_eV": 0.6, "share_on_the_guest": 0.55}, "lowest_empty_level": {"over_the_film's_valence_edge_eV": 4.81, "share_on_the_guest": 0.56}, "film's_strain_energy_eV": 0.85, "atoms_within_3.6_Å_of_the_guest_xyz": "O -0.21 -1.83 -1.51; O -0.09 2.47 0.12; O 1.25 -1.13 2.23; O 1.24 1.48 2.12; O -1.65 0.04 -2.64; Si -1.68 -1.51 -2.19; Si 0.83 0.22 3.04; O 0.47 -3.13 0.65; O 2.35 1.04 -1.97; Si 1.01 2.85 1.29; Si 0.45 -3.25 -0.98; O -0.77 0.19 3.34; O -2.83 -1.64 -1.05; Si -1.61 3.03 -0.22"}, "hops": [{"top_eV": 0.87, "neighbours_at_the_top_Å": "O 2.54, O 2.61, O 2.65", "next_site_eV": 0.17, "neighbours_there_Å": "none (the nearest is O at 2.68)", "guest_moves_Å": 5.1, "film's_largest_move_Å": 0.6}, {"top_eV": 0.61, "neighbours_at_the_top_Å": "O 2.46", "next_site_eV": 0.28, "neighbours_there_Å": "O 2.59", "guest_moves_Å": 3.9, "film's_largest_move_Å": 0.7}, {"top_eV": 1.74, "neighbours_at_the_top_Å": "O 2.38, O 2.48", "next_site_eV": 0.88, "neighbours_there_Å": "O 2.37", "guest_moves_Å": 6.4, "film's_largest_move_Å": 1.9, "lesser_sites_passed": 3}, {"top_eV": 1.04, "neighbours_at_the_top_Å": "O 2.42", "next_site_eV": 0.02, "neighbours_there_Å": "O 2.58, O 2.65", "guest_moves_Å": 4.6, "film's_largest_move_Å": 2.3, "lesser_sites_passed": 2}], "film's_bonds_changed_at_the_end": "none", "lasting_change_in_the_film_eV": 0.05}}}, "run_times": ["further relaxations at one charge, in r²SCAN at the searches' cutoff, in our DFT code, 3 runs (118 atoms): 646 to 1,883 s each on 8 vCPUs (AMD EPYC, Intel Xeon).", "a stretch of the search for hops, in r²SCAN at the searches' cutoff, in our DFT code, 5 runs (118 atoms): 559 to 7,613 s each on 16 vCPUs (AMD EPYC, AMD EPYC 9755, Intel Xeon).", "single points in r²SCAN, with the search for lower states, in our DFT code, 10 runs (117 to 118 atoms): 44 to 524 s each on 8 vCPUs (AMD EPYC, Intel Xeon).", "single points in r²SCAN, then r²SCAN+rVV10, then PBEsol, with the search for lower states, in our DFT code, 8 runs (118 atoms): 71 to 217 s each on 8 vCPUs (AMD EPYC, Intel Xeon).", "single points in HSE06, then DD-PBE0, with the search for lower states, in our DFT code, 8 runs (118 atoms): 15 to 34 s each on one H100.", "relaxations of the film with the guest taken out, in r²SCAN at the searches' cutoff, in our DFT code, 3 runs (117 atoms): 138 to 397 s each on 4 vCPUs (AMD EPYC, AMD EPYC 9755, Intel Xeon)."]}